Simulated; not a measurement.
{"formula": "SrCo3(CO3)4", "space_group": "R3", "property": "band gap and magnetic moments under pressure", "method": {"name": "r²SCAN+U (U = 2.3 eV on Co), from cells of slightly less and more volume with the shape and atoms relaxed, at 0 K", "program": "dft", "known_error": "In our tests of r²SCAN on nine mostly stiff crystals without moments, the gap's dE/d ln V was on average 1.0 eV from the measured one and its dE/dP 7 meV per GPa, though a soft crystal's error per GPa can be many times that, and those tests say nothing of a magnet's slopes."}, "notes": ["The remaining notes are on the crystal's structure and ground state.", "In our tests on oxides, the gap in r²SCAN with a U missed measured ones by 0.5 eV on average, and was about as often too wide as too narrow.", "r²SCAN+U can choose the wrong magnetic order, or give one to a crystal that really has none.", "With a U, an order of the d orbitals can distort a crystal far more than it really does."], "caution": "Some of these results are doubtful; see the notes after them.", "structure": {"cell": {"a": 9.615, "c": 7.966}, "sites": [["Sr", "3a", 0, 0, 0], ["Co", "9b", 0.0016, 0.5451, 0.0021], ["C", "3a", 0, 0, 0.5004], ["C", "9b", 0.0005, 0.4533, 0.502], ["O", "9b", 0.0017, 0.589, 0.5048], ["O", "9b", 0.0098, 0.21, 0.1881], ["O", "9b", 0.1329, 0.4552, 0.4801], ["O", "9b", 0.1359, 0.1321, 0.5001]], "relaxed_in": "r²SCAN+U (U = 2.3 eV on Co)", "starting_structure": "a calculated one from the Alexandria database"}, "values": {"gap_slope_with_pressure_meV_per_GPa": 7.9, "gap_slope_with_log_volume_eV": -0.83, "least_direct_gap_slope_with_log_volume_eV": null, "log_moment_slope_with_log_volume": 0.02, "hydrostatic_bulk_modulus_GPa": 105}, "ground_state": {"method": "r²SCAN+U", "program": "dft", "energy_above_hull_meV_per_atom": 34, "band_gap_eV": 3.46, "magnetic_order": "ferrimagnetic", "kind_of_order_is_decided_in_this_method": false}, "notes_on_the_results": {"notes": ["With 2% less and more volume (steps of 0.02 in ln V), and the shape and atoms relaxed, in the same magnetic order, the pressure changes by +2.14 and −2.07 GPa, which is a bulk modulus of 105 GPa. Each 1% of volume changes a by 0.18% and c by 0.64%.", "The r²SCAN+U gap changes by +15 meV when squeezed and by −19 meV when stretched, so dE/d ln V is −0.83 eV and dE/dP is 7.9 meV per GPa.", "The least direct gap changes by −4 meV when squeezed and by −27 meV when stretched. Those make no single slope. The squeezed side alone gives a dE/d ln V of 0.21 eV and the stretched side −1.33, and neither counts as a result.", "The integral of the spin density's size, which is 0.45 μB per atom, changes by −0.03% when squeezed and by +0.04% when stretched, so d ln m/d ln V is 0.02. The net moment doesn't change.", "A slope of under 1 eV in the volume is within the method's error, so even its sign is unsure.", "The remaining notes are on the crystal's structure and ground state.", "The crystal's structure is within 0.1 Å of space group R32.", "The crystal's relaxation began in space group R32 with 20 atoms in the primitive cell, and didn't keep that symmetry.", "The magnetic order is undecided, since the lowest states are too close to rank with confidence.", "The gap depends on the order: in r²SCAN+U and on the same k-points, another state, with opposed spins and no net moment, has a gap that is 0.12 eV wider."]}, "run_times": {"this_property": ["r²SCAN+U relaxation in a fixed cell, 9 runs (20 atoms, 210 k-points, spin-polarised): from 97 s (2 steps) to 4.8 min (6 steps) on 16 vCPUs, summing to 32 min.", "r²SCAN+U single point with band energies, 3 runs (20 atoms, 210 k-points, bands at 100 k-points, spin-polarised): 64 to 71 s each on 16 vCPUs (AMD EPYC), summing to 3.4 min.", "Together these used 9.5 vCPU-hours."]}}